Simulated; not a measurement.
{"formula": "YRhPt2", "space_group": "P4/mmm", "property": "relaxed structure and formation energy", "method": {"name": "r²SCAN", "program": "our DFT code", "known_error": "On alloys and other crystals with few anions or none in our tests, it missed measured formation enthalpies by 0.05 eV per atom and volumes by 1.5% on average. Its competing phases and elements may have used any of our builds. Put on one zero, their energies agreed within 0.13 meV per atom in nine of ten, but about one magnetic run in fifty ended in another state."}, "notes": ["A learned potential took the relaxation's first steps, and DFT finished it. No distortion of lower symmetry was looked for, except any that an order of spins or orbitals brings, so the crystal may be unstable against one.", "The values with spin–orbit coupling rest on a further run, with no atom moved. All the others leave it out. In our tests on six compounds, our DFT code and VASP differed by 0.01 eV per atom on average in the coupling's effect on the formation energy.", "The hull is built from a list of measured and predicted phases of these elements, in the same method. Most of those were relaxed by a learned potential and then loosely by DFT, which in a few left the potential's cell as it was.", "In our tests the cohesive energies of 22 transition metals missed by 0.4 eV per atom on average, and a compound carries its elements' errors in proportion.", "The states at the Fermi level are averaged over about 0.1 eV.", "The formation energy is relative to hcp Y (ferromagnetic in r²SCAN, unlike the real metal; the moments lower that metal by about 40 meV per Y atom), fcc Rh and fcc Pt.", "Our list of phases has no other structure of this formula, so none was compared."], "structure": {"cell": {"a": 4.037, "c": 4.129}, "sites": [["Y", "1a", 0, 0, 0], ["Rh", "1c", 0.5, 0.5, 0], ["Pt", "2e", 0, 0.5, 0.5]], "relaxed_in": "r²SCAN", "before_relaxation": {"source": "a calculated one from the Alexandria database", "space_group": "P4/mmm", "cell": {"a": 4.083, "c": 4.136}, "sites": [["Y", "1a", 0, 0, 0], ["Rh", "1c", 0.5, 0.5, 0], ["Pt", "2e", 0, 0.5, 0.5]]}}, "values": {"formation_energy_eV_per_atom": -0.886, "energy_above_hull_meV_per_atom": 29, "cohesive_energy_eV_per_atom": 6.12, "band_gap_eV": 0.0, "states_at_fermi_level_per_eV_per_atom": 0.94, "unenhanced_sommerfeld_coefficient_mJ_per_K2_per_mol_of_atoms": 2.22, "density_g_per_cm3": 14.36, "volume_Å3_per_atom": 16.82, "magnetic_order": "none", "formation_energy_with_spin_orbit_eV_per_atom": -0.86, "band_gap_with_spin_orbit_eV": 0.0, "states_at_fermi_level_with_spin_orbit_per_eV_per_atom": 0.91, "dimensions_of_bonding": 3, "is_polar": false, "nearest_neighbours_Å": {"Pt–Pt": 2.85, "Y–Rh": 2.85}, "neighbours": {"Y": "4 Rh at 2.85 Å and 8 Pt at 2.89 Å [cuboctahedron]", "Rh": "4 Y at 2.85 Å and 8 Pt at 2.89 Å [cuboctahedron]", "Pt": "4 Pt at 2.85 Å, 4 Y at 2.89 Å and 4 Rh at 2.89 Å [cuboctahedron]"}, "lowest_mixture_of_other_formulas": [{"formula": "YPt3", "space_group": "Pm-3m", "share_of_atoms": 0.5, "formation_energy_eV_per_atom": -1.057, "structure_is_from": "the Materials Project"}, {"formula": "YRh2Pt", "space_group": "R-3m", "share_of_atoms": 0.5, "formation_energy_eV_per_atom": -0.774, "structure_is_by_analogy": true}], "energy_above_that_mixture_meV_per_atom": 29}, "notes_on_the_results": {"notes": ["No lower state came from starting with parallel or opposed spins."]}, "run_times": {"relaxation_and_ground_state": ["The learned potential PET-MAD, first guess at the structure, which DFT may not use (4 atoms): 11 s on 4 vCPUs (AMD EPYC).", "Our DFT code, r²SCAN single point, 15 runs: from 4 s (4 atoms, 432 k-points, light settings) to 11 s (8 atoms, 216 k-points, spin-polarised, light settings) on 4 vCPUs (AMD EPYC), summing to 2.0 min.", "Our DFT code, r²SCAN relaxation (4 atoms, 588 k-points, 5 steps): 9 s on 4 vCPUs (AMD EPYC).", "Our DFT code, r²SCAN relaxation (4 atoms, 3,136 k-points, 5 steps): 10 s on 16 vCPUs (AMD EPYC).", "Our DFT code, r²SCAN single point with band energies (4 atoms, 640 k-points, bands at 283 k-points): 8 s on 4 vCPUs (AMD EPYC).", "Our DFT code, r²SCAN single point with density of states (4 atoms, 2,000 k-points): 13 s on 4 vCPUs (AMD EPYC).", "Our DFT code, r²SCAN+SOC single point with density of states (4 atoms, 2,000 k-points): 14 s on 16 vCPUs (AMD EPYC).", "Together these used 17 vCPU-minutes."]}}